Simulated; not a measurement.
{"step": "CHCCHCCHCO* → CHCCHCCH* + CO*", "face": "Ru(0001)", "about": "Part of a network of reactions for the thermal atomic layer deposition of Ru on itself. The slab was cut from the crystal at rev-vdW-DF2's lattice (a = 2.711, c = 4.276 Å), and is 6.4 Å thick, with its lowest 50% of atoms held. In rev-vdW-DF2's tests of this slab with Cl, CO and an adatom, a finer k-mesh than the energies' moved an energy of adsorption by up to 0.01 eV (0.5%), a wider cell (where the site was the same) by 0.01 eV (0.6%), and more held layers by 0.07 eV (3.3%), where the percentages are of those energies' mean size.", "method": "Plane-wave PAW DFT in our DFT code. rev-vdW-DF2 made the structures and vibrations, from starts that learned potentials proposed, and r²SCAN+rVV10, optB88-vdW and RPBE are single points on those structures. optB88-vdW is close kin to rev-vdW-DF2, so their agreement shows little, and RPBE has no dispersion, so it binds large fragments too weakly. A star marks what is adsorbed. Each fragment is alone in its cell on a clean face, where a film that grows is crowded and rough. Energies are electronic, with no zero-point energy unless they say so. The slab is Ru64, with its lowest 32 atoms held, in a cell of 1.02 nm² by 22.5 Å, with a dipole correction. Its k-mesh is 2×2 shifted for structures and 3×3 shifted for energies, which are extrapolated from a Gaussian smearing of 0.2 eV. Each energy had a search for lower electronic states. rev-vdW-DF2's also tested for a magnet, and the other methods have spin only where it found one. Wavenumbers are with the slab held still, so by the reduced mass the stretch of a bond to one of its atoms is too low, by up to about half where that atom is much the lighter. Reactants and products are each at their lowest found, and apart, from runs that aren't among those timed here. Atoms count as bonded within 1.22 times the sum of their covalent radii plus 0.1 Å, and hollows of different stacking aren't told apart.", "search": "The learned potential PET-MAD began 18 scans and 40 guesses with the bonds half made, and refined the lowest, which it also tried at 24 other places. Another learned potential climbed from 32 copies of the lowest tops. DFT tried 2 of the lowest paths, and a lower one may exist. Moves between sites and conformers are taken to be faster than the step. One calculator jumped between all these structures, which is the likely cause of any warning on its trajectory's energy.", "known_errors": ["Against 15 barriers of small molecules on Ru, Rh, Ir and NiAl, derived from measurements (three are those of functionals that match molecular beams, one of them RPBE), the mean absolute error was 0.41 eV (46% of the mean size) in rev-vdW-DF2, 0.50 (55%) in r²SCAN+rVV10, 0.35 (39%) in optB88-vdW and 0.16 (18%) in RPBE. On average rev-vdW-DF2 put the 7 from the gas 0.56 eV (77%) too low, the 5 splittings on the surface 0.29 eV (31%) too low and the 3 recombinations 0.28 eV (22%) too high. In rev-vdW-DF2, 29 differences between them of over 0.2 eV (0.87 on average) were 58% off, and 86% had the right sign. So rev-vdW-DF2 missed our pass mark (0.2 eV and 25%, with differences under 50% off and 85% right in sign). RPBE met it. Trends between faces are barely tested. No measured case had a halogen, a precursor or a large ligand, or was on Mo or a silicide.", "A random 162 steps were searched again on PET-MAD alone, about three times as hard and from another seed. In rev-vdW-DF2 its top was over 0.1 eV lower (about 14% of a typical barrier) in 24, and that much higher in 11. Only 10 of the lower ones were converged saddles that lead to the products, and those were at most 0.5 eV lower.", "As a test of the program alone, VASP made r²SCAN+rVV10 single points on the same structures for 1099 steps of smaller fragments without spin. Its barriers differed from our DFT code's by a mean 0.004 eV (0.6% of their mean size), and by at most 0.03."], "outcome": "The top is a saddle that was converged on DFT's forces, with a negative curvature along its mode. DFT relaxations from its two sides gave the structures before and after it. Those could stop at 0.05 eV/Å, so either may be a shelf and no true minimum.", "top_above_the_reactants_eV": {"rev-vdW-DF2": 0.97, "r²SCAN+rVV10": 1.1, "optB88-vdW": 0.92, "RPBE": 0.7, "range": "0.40 eV, 43% of their mean size (0.18 eV without RPBE)"}, "reaction_energy_eV": {"rev-vdW-DF2": -0.19, "r²SCAN+rVV10": -0.23, "optB88-vdW": -0.19, "RPBE": -0.5, "range": "0.31 eV, 112% of their mean size (0.04 eV without RPBE)", "signs": "agree"}, "rates": {"about": "By transition-state theory, at kT/h over the highest in free energy of the top and the two sides, with no tunnelling, diffusion or count of equivalent paths. Where two fragments meet, a constant is per site, and is to be multiplied by both coverages. The adsorbate's atoms vibrate harmonically on a rigid slab, with imaginary modes and those under 50 cm⁻¹ raised to that, which understates the entropy of what is loosely bound.", "°C": [200, 300, 400], "forward": {"rev-vdW-DF2_zero_point_change_to_the_top_eV": -0.05, "rev-vdW-DF2_prefactor_over_the_top_at_300_°C_per_s": "2.4e+13", "log10_rate_constant_per_s": {"rev-vdW-DF2": [3.5, 5.3, 6.5], "r²SCAN+rVV10": [2.2, 4.2, 5.6], "optB88-vdW": [4.0, 5.7, 6.9], "RPBE": [6.4, 7.6, 8.6], "range": [4.2, 3.4, 3.0], "range_without_RPBE": [1.8, 1.5, 1.3]}}, "backward": {"rev-vdW-DF2_zero_point_change_to_the_top_eV": 0.02, "rev-vdW-DF2_prefactor_over_the_top_at_300_°C_per_s": "6.9e+11", "log10_rate_constant_per_s": {"rev-vdW-DF2": [-0.8, 1.4, 2.9], "r²SCAN+rVV10": [-2.6, -0.1, 1.7], "optB88-vdW": [-0.2, 1.8, 3.3], "RPBE": [-1.2, 1.0, 2.6], "range": [2.4, 1.9, 1.6], "range_without_RPBE": [2.4, 1.9, 1.6]}}}, "in_rev-vdW-DF2": {"apart": {"CHCCHCCHCO*": "C to 2 Ru (×2); C to 1 Ru (×2); C to 3 Ru (×2); O to 1 Ru", "CHCCHCCH*": "C to 3 Ru (×4); C to 1 Ru", "CO*": "C to 1 Ru"}, "along_the_path": {"before": {"eV_against_the_top_on_the_structures_mesh": -0.98, "parting_C7–C9_Å": 1.44, "bonded": "C to 2 Ru (×2); C to 1 Ru (×2); C to 3 Ru (×2); O to 1 Ru"}, "top": {"eV_against_the_top_on_the_structures_mesh": 0.0, "parting_C7–C9_Å": 1.59, "bonded": "C to 2 Ru (×4); C to 1 Ru (×2)"}, "after": {"eV_against_the_top_on_the_structures_mesh": -1.21, "parting_C7–C9_Å": 3.2, "bonded": "C to 2 Ru (×2); C to 1 Ru; C to 3 Ru (×3)"}}, "at_the_top": {"bonds_to_the_slab_Å": {"C1–Ru(s)": [2.07, 2.24], "C3–Ru(s)": [2.09, 2.15], "C4–Ru(s)": [2.27], "C6–Ru(s)": [2.03, 2.35], "C7–Ru(s)": [2.21, 2.49], "C9–Ru(s)": [1.97]}, "own_bonds_Å": {"C1–C3": 1.38, "C3–C4": 1.42, "C4–C6": 1.45, "C6–C7": 1.43, "C7–C9": 1.59, "C9–O10": 1.2}, "bader_charge_e": -1.06, "bader_charges_e": {"C1": -0.28, "C3": -0.31, "C4": -0.04, "C6": -0.24, "C7": -0.18, "C9": 0.83, "O10": -1.07}, "work_function_eV": {"clean": 5.3, "with_it": 5.05}, "d_band_centre_of_the_bonded_atoms_when_clean_eV": -1.46, "largest_move_of_a_slab_atom_Å": 0.14, "wavenumbers_cm-1": "110i 65 176 194 256 259 312 360 394 416 436 482 518 533 556 620 720 810 826 956 1002 1041 1098 1207 1316 1498 1717 2959 3013 3037", "structure_Å": "C1 0.00 0.00 1.74; H2 0.03 -0.66 2.61; C3 -0.67 1.21 1.67; C4 -0.93 2.50 2.20; H5 -0.35 2.90 3.04; C6 -2.05 3.22 1.63; C7 -2.57 4.51 1.97; H8 -2.13 5.16 2.74; C9 -4.16 4.61 2.09; O10 -4.76 4.58 3.12; Ru(s) -1.52 0.14 0.10; Ru(s) 1.21 0.11 0.07; Ru(s) -0.14 2.55 0.07; Ru(s) -2.94 2.47 -0.02; Ru(s) -1.54 4.87 0.04; Ru(s) -4.22 4.87 0.14"}}, "run_times": ["a search for a fragment's poses with the learned potential PET-MAD (74 atoms): 225 s on 16 vCPUs (AMD EPYC).", "a search for a step's saddles with the learned potential PET-MAD (74 atoms): 865 s on 16 vCPUs (AMD EPYC).", "rev-vdW-DF2 search for a saddle and its ends in our DFT code, with the learned potential PET-MAD choosing the steps (74 atoms): 522 s on 16 vCPUs (AMD EPYC).", "rev-vdW-DF2 relaxation of a slab in our DFT code (64 atoms): 29 s on 16 vCPUs (AMD EPYC).", "rev-vdW-DF2 single point on a slab in our DFT code, with a search for lower electronic states, 3 runs (64 to 74 atoms): 16 to 310 s each on 16 vCPUs (AMD EPYC).", "r²SCAN+rVV10 single point on a slab in our DFT code, with a search for lower electronic states, 2 runs (64 to 74 atoms): 119 to 130 s each on 16 vCPUs (AMD EPYC).", "optB88-vdW single point on a slab in our DFT code, with a search for lower electronic states, 2 runs (64 to 74 atoms): 32 to 49 s each on 16 vCPUs (AMD EPYC).", "RPBE single point on a slab in our DFT code, with a search for lower electronic states, 2 runs (64 to 74 atoms): 24 to 31 s each on 16 vCPUs (AMD EPYC).", "searches for saddles and their ends with a learned potential, and not DFT (74 atoms): 15 s on one shared H100.", "rev-vdW-DF2 force constants of an adsorbate by finite differences in our DFT code, 2 runs (74 atoms): 334 to 452 s each on 16 vCPUs (AMD EPYC)."]}